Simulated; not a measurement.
{"formula": "NiCo2O6", "space_group": "Cmce", "property": "electric field gradients and quadrupole couplings", "method": {"name": "r²SCAN+U+rVV10 (U = 2.4 eV on Ni and 2.3 eV on Co)", "program": "our DFT code", "known_error": "In our tests on 74 crystals, none a known magnet or with a U, 83 quadrupole couplings lay typically 10% from the measured ones, but small ones can be far off, and in four salts with nearly degenerate d orbitals Fe's Mössbauer splittings were mostly 1.6 to 3 times too large."}, "notes": ["The gradients are for atoms at rest. Vzz is the tensor's principal value of largest size. A coupling is the size of eQVzz/h, for the isotope's tabulated quadrupole moment Q (Stone, IAEA, INDC(NDS)-0833, 2021). A site's number counts its element's sites in the structure's order.", "The gradient at Ni is less sure than the known error says. In our repeats of gradients over 0.3 × 10²¹ V/m² that passed our other checks, our DFT code's and VASP's sizes differed by over a quarter at 17 of 48 sites of Ni and 12 of 44 of Ir, against 4% of all others.", "The gradients are those of the magnetic state, whose order, uneven filling of the orbitals or slight distortion can give a site a gradient or an asymmetry that the structure's symmetry forbids. Where it makes a site's atoms differ, the largest is given. An NQR line leaves out the hyperfine field of that order, which would split it.", "The remaining notes are on the crystal's structure and ground state.", "In our tests on oxides, the gap in r²SCAN with a U missed measured ones by 0.5 eV on average, and was about as often too wide as too narrow.", "r²SCAN+U+rVV10 can choose the wrong magnetic order, or give one to a crystal that really has none."], "caution": "The crystal's structure or ground state is in some doubt; see the notes after the results.", "values": {"sites": {"Ni": {"Vzz_1e21_V_per_m2": -2.88, "asymmetry": 0.04, "isotope": "61Ni", "quadrupole_coupling_size_MHz": 11.3, "highest_NQR_line_MHz": 5.65}, "Co": {"Vzz_1e21_V_per_m2": 13.5, "asymmetry": 0.04, "Vzz_axis": "along c", "isotope": "59Co", "quadrupole_coupling_size_MHz": 137, "highest_NQR_line_MHz": 29.4}, "O1": {"Vzz_1e21_V_per_m2": -3.23, "asymmetry": 0.55, "isotope": "17O", "quadrupole_coupling_size_MHz": 2.0, "highest_NQR_line_MHz": 0.57}, "O2": {"Vzz_1e21_V_per_m2": -3.19, "asymmetry": 0.6, "isotope": "17O", "quadrupole_coupling_size_MHz": 1.98, "highest_NQR_line_MHz": 0.558}}}, "structure": {"cell": {"a": 8.4, "b": 4.828, "c": 8.818}, "sites": [["Ni", "4a", 0, 0, 0], ["Co", "8d", 0.3334, 0, 0], ["O", "8f", 0, 0.1674, 0.3944], ["O", "16g", 0.166, 0.1657, 0.1057]], "relaxed_in": "r²SCAN+U+rVV10 (U = 2.4 eV on Ni and 2.3 eV on Co)", "starting_structure": "a calculated one from the Materials Project"}, "ground_state": {"method": "r²SCAN+U+rVV10", "program": "our DFT code", "energy_above_hull_meV_per_atom": 188, "magnetic_order": "antiferromagnetic"}, "notes_on_the_results": {"notes": ["Among the atoms of Co, Vzz lies along 2 different directions.", "By Löwdin's projections, Co's d orbitals hold 7.06 electrons, and dxy + dx²−y² − (dxz + dyz)/2 − dz² is +0.36, with z along the axis of Vzz. These counts move charge from anions to cations, so they compare only between sites with like neighbours, and to about 0.03 electron. A positive imbalance makes Vzz more positive, but uneven p orbitals, which aren't counted, often outweigh it.", "The remaining notes are on the crystal's structure and ground state.", "The electrons with a U may settle in several states, and this is the lowest that a search found in this cell."]}, "run_times": {"this_property": ["Our DFT code, r²SCAN+U+rVV10 single point with electric field gradients (18 atoms, 256 k-points, spin-polarised): 51 s on 16 vCPUs (AMD EPYC).", "Our DFT code, r²SCAN+U+rVV10 single point (18 atoms, 256 k-points, spin-polarised): 59 s on 16 vCPUs (AMD EPYC).", "Together these used 29 vCPU-minutes."]}}